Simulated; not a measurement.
{"formula": "SrBi2FeO6", "space_group": "R3", "property": "relaxed structure and formation energy", "method": {"name": "r²SCAN+U (U = 2.5 eV on Fe)", "program": "dft", "known_error": "On oxides and halides with a U in our tests, it missed measured formation enthalpies by 0.03 eV per atom and volumes by 1% on average. Its competing phases and elements may have used any of our builds. Put on one zero, their energies agreed within 0.13 meV per atom in nine of ten, but about one magnetic run in fifty ended in another state."}, "notes": ["A learned potential took the relaxation's first steps, and DFT finished it. No distortion of lower symmetry was looked for, except any that an order of spins or orbitals brings, so the crystal may be unstable against one.", "The values with spin–orbit coupling rest on a further run, with no atom moved and the spins started along c. All the others leave it out. In our tests on four compounds of Pb, formation energies lay 0.12 eV per atom below measured enthalpies on average without the coupling, and 0.03 below with it.", "The hull is built from a list of measured and predicted phases of these elements, in the same method. Most of those were relaxed by a learned potential and then loosely by DFT, which in a few left the potential's cell as it was.", "The energies of the metals with a U, and of O₂, F₂ and Cl₂, each have a shift that is fitted to measured formation enthalpies.", "A label such as Bi1 counts that element's sites, in the structure's order.", "The formation energy is relative to fcc Sr (ferromagnetic in r²SCAN, unlike the real metal; the moments lower that metal by about 8 meV per Sr atom), rhombohedral Bi, Fe's fitted energy and O₂'s fitted energy.", "Our list of phases has no other structure of this formula, so none was compared.", "r²SCAN+U can choose the wrong magnetic order, or give one to a crystal that really has none."], "caution": "Some of these results are doubtful; see the notes after them.", "values": {"formation_energy_eV_per_atom": -1.688, "energy_above_hull_meV_per_atom": 132, "band_gap_eV": 0.0, "states_at_fermi_level_per_eV_per_atom": 0.04, "unenhanced_sommerfeld_coefficient_mJ_per_K2_per_mol_of_atoms": 0.1, "density_g_per_cm3": 7.45, "volume_Å3_per_atom": 14.65, "magnetic_order": "ferromagnetic", "kind_of_order_is_decided_in_this_method": false, "net_moment_μB_per_formula_unit": 4.01, "formation_energy_with_spin_orbit_eV_per_atom": -1.593, "band_gap_with_spin_orbit_eV": 0.0, "states_at_fermi_level_with_spin_orbit_per_eV_per_atom": 0.04, "dimensions_of_bonding": 3, "is_polar": true, "nearest_neighbours_Å": {"Fe–O": 2.01, "Bi–O": 2.23, "Sr–O": 2.41}, "neighbours": {"Sr": "6 O (3 at 2.41 and 3 at 2.63 Å) [SrO₆ octahedron, angles 73 to 110°]", "Bi1": "6 O (3 at 2.23 and 3 at 2.29 Å) [BiO₆ octahedron, angles 74 to 103°]", "Bi2": "6 O (3 at 2.33 and 3 at 2.42 Å) [BiO₆ octahedron, angles 71 to 105°]", "Fe": "6 O (3 at 2.01 and 3 at 2.14 Å) [FeO₆ octahedron, angles 78 to 101°]", "O1": "1 Fe at 2.01 Å, 2 Bi at 2.29 and 2.42 Å and 1 Sr at 2.63 Å", "O2": "1 Fe at 2.14 Å, 2 Bi at 2.23 and 2.33 Å and 1 Sr at 2.41 Å"}, "shortest_distances_of_other_pairs_Å": {"Bi–Fe": 3.2, "Sr–Bi": 3.34}, "lowest_mixture_of_other_formulas": [{"formula": "Sr2BiFeO6", "space_group": "P2_1/c", "share_of_atoms": 0.5, "formation_energy_eV_per_atom": -2.186, "structure_is_from": "Alexandria"}, {"formula": "Bi2O3", "space_group": "P2_1/c", "share_of_atoms": 0.375, "formation_energy_eV_per_atom": -1.373, "structure_is_from": "the Materials Project"}, {"formula": "Fe2O3", "space_group": "R-3c", "share_of_atoms": 0.125, "formation_energy_eV_per_atom": -1.703, "structure_is_from": "the Materials Project"}], "energy_above_that_mixture_meV_per_atom": 132}, "structure": {"cell": {"a": 5.776, "c": 15.209}, "sites": [["Sr", "3a", 0, 0, 0], ["Bi", "3a", 0, 0, 0.2195], ["Bi", "3a", 0, 0, 0.7299], ["Fe", "3a", 0, 0, 0.5194], ["O", "9b", 0.0513, 0.3333, 0.126], ["O", "9b", 0.084, 0.7021, 0.2827]], "relaxed_in": "r²SCAN+U (U = 2.5 eV on Fe)", "before_relaxation": {"source": "a calculated one from the Alexandria database", "space_group": "R3", "cell": {"a": 5.816, "c": 15.537}, "sites": [["Sr", "3a", 0, 0, 0], ["Bi", "3a", 0, 0, 0.2171], ["Bi", "3a", 0, 0, 0.729], ["Fe", "3a", 0, 0, 0.5207], ["O", "9b", 0.0447, 0.3353, 0.125], ["O", "9b", 0.081, 0.6991, 0.2799]]}}, "notes_on_the_results": {"notes": ["The states at the Fermi level are averaged over about 0.1 eV. Its bands overlap so little that this average may be what gives it most of them, so they and the Sommerfeld coefficient are only rough.", "Through its 6 O, Sr shares a face with 1 Bi, edges with 3 Bi, and corners with 3 Bi and 6 Fe. Through its 6 O, Bi1 shares a face with 1 Sr, edges with 3 Fe, and corners with 3 Sr and 6 Bi (Bi–O–Bi 121 to 141°). Through its 6 O, Bi2 shares a face with 1 Fe, edges with 3 Sr, and corners with 6 Bi (Bi–O–Bi 121 to 141°) and 3 Fe. Through its 6 O, Fe shares a face with 1 Bi, edges with 3 Bi, and corners with 6 Sr and 3 Bi.", "The magnetic order is undecided, since the lowest states are too close to rank with confidence.", "The gap depends on the order: in r²SCAN+U and on the same k-points, another state, with opposed spins and no net moment, has a gap of 0.46 eV.", "The Fe ions lie on a symmetry axis and, by a rough count from the net moment, may have their d level partly filled, and no run started from a Jahn–Teller distortion that alternates from ion to ion. So r²SCAN+U could have missed a gap that needs such a distortion, or an order of the orbitals or charges.", "Occupations of the d shells' natural orbitals, out of 1 for each spin, with U = 2.5 eV on Fe: Fe, majority 1.00 × 2, 0.99 × 3 and minority 0.24 × 2, 0.12, 0.10 × 2.", "The electrons with a U may settle in several states, and this is the lowest that a search found in this cell.", "It has no gap, as the valence and conduction bands overlap, by at least 0.04 eV.", "With spin–orbit coupling it has no gap, as the valence and conduction bands, of both spins together, overlap by at least 0.05 eV. Without it there is none, as they overlap by at least 0.04 eV. The two overlaps come from different k-points, so a change in them needn't all be the coupling's.", "The crystal comes out as a metal with its U, which suits insulators: a U favours moments, and an order of charges or orbitals that would open a gap can be missed."]}, "run_times": {"relaxation_and_ground_state": ["The learned potential PET-OMat, first guess at the structure, which DFT may not use (10 atoms): 7 s on 4 vCPUs (Intel Xeon).", "r²SCAN+U single point, 9 runs (10 atoms): from 8 s (50 k-points, spin-polarised, light settings) to 21 s (256 k-points, spin-polarised, light settings) on 4 vCPUs (AMD EPYC), summing to 1.9 min.", "r²SCAN+U single point, 9 runs (spin-polarised): from 9 s (20 atoms, 64 k-points, light settings) to 6.3 min (40 atoms, 256 k-points) on 16 vCPUs (AMD EPYC), summing to 11 min.", "r²SCAN+U search for the lowest filling of the orbitals, 2 runs (10 atoms, 16 k-points, spin-polarised, light settings): 7 to 8 s each on 4 vCPUs (AMD EPYC).", "r²SCAN+U relaxation, 3 runs (spin-polarised): from 30 s (10 atoms, 320 k-points, 8 steps) to 1.9 min (40 atoms, 40 k-points, 7 steps) on 16 vCPUs (AMD EPYC), summing to 3.4 min.", "r²SCAN+U single point with band energies, 3 runs (10 atoms, 1,024 k-points, spin-polarised): from 22 s (bands at 21 k-points) to 52 s (bands at 294 k-points) on 16 vCPUs (AMD EPYC), summing to 97 s.", "r²SCAN+U single point with density of states (10 atoms, 5×5×5 k-mesh, 10×10×10 k-mesh for the density of states, spin-polarised): 24 s on 16 vCPUs (AMD EPYC).", "r²SCAN+U+SOC single point with density of states (10 atoms, 5×5×5 k-mesh, 10×10×10 k-mesh for the density of states): 2.2 min on 16 vCPUs (AMD EPYC).", "r²SCAN+U+SOC single point with band energies (10 atoms, 5×5×5 k-mesh, bands at 17 k-points): 17 s on 16 vCPUs (AMD EPYC).", "Together these used 5.3 vCPU-hours."]}}